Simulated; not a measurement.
{"formula": "Tm2O2(CN2)", "space_group": "P-3m1", "property": "phonon spectrum", "method": {"name": "harmonic phonons by finite displacements in r²SCAN", "program": "Our DFT code for the forces and phonopy 4.13 for the interpolation, with our own scripts for the force constants and sums", "known_error": "In our tests of r²SCAN on insulators without moments, the highest optical frequency at Γ, without any longitudinal shift, was typically 1.3% from the measured one (91 crystals) and the entropy at 298 K 1.2% (62), with nine in ten within about 6 and 4%, but one soft polar mode was 30% too low."}, "notes": ["The force constants are from frozen waves at 8 distinct wavevectors, on a superlattice that is at least 14 Å across.", "The LO–TO splitting is from Born charges and ε∞ found by perturbation theory in our DFT code with r²SCAN.", "The optical frequencies at Γ are without the shift of the longitudinal modes.", "The sums over the modes are given whether or not the crystal survives to each temperature, and leave out anharmonicity and thermal expansion.", "The sums also lack the part of the 4f electrons that are held in the core.", "An instability between the calculated wavevectors could be missed, as could a weak one to a uniform strain.", "The Debye temperature is that of a Debye spectrum with the same mean frequency, and can lie far from the usual one, which rests on the sound waves.", "The dispersion's lines are in the reciprocal axes of the conventional cell, and run from Γ up to the wave that doubles the primitive cell. A point with * is interpolated, which is least sure for the lowest branches, and can make a real mode imaginary. At ζ = 0 the longitudinal modes have their shift for that direction.", "Our tests of these vibrations against measurement had no crystal with a partly filled 4f shell in the core.", "The remaining notes are on the crystal's structure and ground state.", "Tm is calculated as trivalent, with its 4f electrons held in the core, so their moment and levels are left out. Its PAW file is pslibrary's, regenerated with an added f projector that was set by agreement with VASP.", "Tm's empty 4f level may really lie below the conduction band, and narrow the gap.", "The gap in r²SCAN is usually too narrow, unless a real 4f level lies inside it."], "structure": {"cell": {"a": 3.628, "c": 8.085}, "sites": [["Tm", "2d", "1/3", "2/3", 0.3242], ["C", "1a", 0, 0, 0], ["O", "2d", "1/3", "2/3", 0.6024], ["N", "2c", 0, 0, 0.1517]], "relaxed_in": "r²SCAN", "starting_structure": "a calculated one from the Materials Project"}, "values": {"has_imaginary_modes": false, "highest_frequency_cm-1": 2240, "optical_frequencies_at_gamma_cm-1": [97, 97, 192, 197, 197, 218, 218, 263, 447, 447, 461, 506, 514, 514, 655, 655, 1333, 2145], "highest_longitudinal_frequency_at_gamma_cm-1": 2240, "frequencies_at_zone_boundary_cm-1": {"A": [15, 15, 95, 95, 105, 144, 197, 197, 218, 218, 343, 448, 448, 507, 514, 514, 573, 655, 655, 1333, 2240], "M": [94, 117, 125, 133, 189, 202, 211, 228, 239, 261, 265, 400, 402, 422, 519, 561, 607, 659, 675, 1329, 2059], "L": [95, 105, 128, 133, 191, 209, 209, 229, 241, 250, 275, 393, 401, 432, 520, 565, 601, 659, 676, 1329, 2060]}, "dispersion_cm-1": {"(ζ, 0, 0)": {"ζ = 0": [0, 0, 0, 97, 97, 192, 197, 218, 218, 254, 263, 447, 461, 506, 514, 514, 575, 655, 671, 1333, 2145], "ζ = 1/8*": [25, 35, 70, 103, 119, 185, 199, 221, 221, 252, 268, 438, 442, 492, 514, 535, 582, 655, 671, 1332, 2129], "ζ = 1/4": [65, 65, 117, 126, 154, 174, 204, 229, 232, 245, 270, 411, 425, 464, 518, 557, 592, 657, 672, 1331, 2097], "ζ = 3/8*": [87, 98, 128, 137, 181, 187, 209, 233, 236, 249, 268, 399, 407, 437, 520, 563, 602, 659, 674, 1330, 2069], "ζ = 1/2": [94, 117, 125, 133, 189, 202, 211, 228, 239, 261, 265, 400, 402, 422, 519, 561, 607, 659, 675, 1329, 2059]}, "(ζ, ζ, 0)": {"ζ = 0": [0, 0, 0, 97, 97, 192, 197, 218, 218, 254, 263, 447, 461, 506, 514, 514, 575, 655, 671, 1333, 2145], "ζ = 1/6*": [75, 82, 124, 138, 161, 172, 206, 233, 236, 243, 267, 403, 424, 453, 517, 570, 587, 659, 672, 1330, 2086], "ζ = 1/4": [103, 116, 126, 160, 182, 186, 212, 226, 250, 251, 267, 391, 404, 421, 530, 582, 584, 663, 672, 1329, 2059], "ζ = 1/3*": [116, 116, 133, 179, 185, 185, 216, 216, 255, 262, 262, 394, 398, 398, 539, 583, 583, 669, 669, 1329, 2051], "ζ = 1/2": [94, 117, 125, 133, 189, 202, 211, 228, 239, 261, 265, 400, 402, 422, 519, 561, 607, 659, 675, 1329, 2059]}, "(0, 0, ζ)": {"ζ = 0": [0, 0, 0, 97, 97, 192, 197, 197, 218, 218, 336, 447, 447, 506, 514, 514, 573, 655, 655, 1333, 2240], "ζ = 1/8*": [6, 6, 31, 97, 97, 187, 197, 197, 218, 218, 337, 447, 447, 506, 514, 514, 573, 655, 655, 1333, 2240], "ζ = 1/4*": [11, 11, 62, 96, 96, 174, 197, 197, 218, 218, 339, 448, 448, 506, 514, 514, 573, 655, 655, 1333, 2240], "ζ = 3/8*": [14, 14, 90, 96, 96, 156, 197, 197, 218, 218, 342, 448, 448, 507, 514, 514, 573, 655, 655, 1333, 2240], "ζ = 1/2": [15, 15, 95, 95, 105, 144, 197, 197, 218, 218, 343, 448, 448, 507, 514, 514, 573, 655, 655, 1333, 2240]}}, "density_of_states": {"bin_width_cm-1": 200, "percent_of_modes": [29, 28, 24, 10, 0, 0, 5, 0, 0, 0, 5, 0]}, "mean_frequency_cm-1": 460, "mean_frequency_by_element_cm-1": {"Tm": 146, "C": 861, "O": 470, "N": 564}, "debye_temperature_of_the_mean_frequency_K": 883, "widest_gap_cm-1": 718, "branch_groups": [{"branches": 11, "range_cm-1": [0, 343], "kinetic_energy_percent": {"Tm": 53, "N": 34}}, {"branches": 6, "range_cm-1": [387, 607], "kinetic_energy_percent": {"O": 92}}, {"branches": 2, "range_cm-1": [655, 676], "kinetic_energy_percent": {"C": 64, "N": 34}}, {"branches": 1, "range_cm-1": [1328, 1333], "kinetic_energy_percent": {"N": 100}}, {"branches": 1, "range_cm-1": [2051, 2240], "kinetic_energy_percent": {"C": 71, "N": 29}}], "zero_point_energy_meV_per_atom": 85.6, "vibrational_free_energy_meV_per_atom": {"50 K": 85, "100 K": 84, "200 K": 74, "298 K": 58, "600 K": -27, "1000 K": -192}, "vibrational_entropy_J_per_K_mol_atoms": {"50 K": 1.4, "100 K": 5.1, "200 K": 12.9, "298 K": 19.5, "600 K": 33.5, "1000 K": 45.1}, "isochoric_heat_capacity_J_per_K_mol_atoms": {"50 K": 3.0, "100 K": 8.1, "200 K": 14.6, "298 K": 17.9, "600 K": 21.9, "1000 K": 23.5}, "isochoric_specific_heat_at_298_K_J_per_g_K": 0.306, "mean_on_site_force_constant_N_per_m": {"Tm": 265, "C": 877, "O": 220, "N": 496}, "rms_displacement_along_one_axis_at_298_K_Å": {"Tm": 0.067, "C": 0.082, "O": 0.076, "N": 0.096}, "rms_displacement_along_one_axis_at_0_K_Å": {"Tm": 0.029, "C": 0.056, "O": 0.051, "N": 0.063}, "rms_displacement_by_axis_at_298_K_Å": {"Tm": {"c": 0.066, "perpendicular to c": 0.067}, "C": {"c": 0.071, "perpendicular to c": 0.087}, "O": {"c": 0.076, "perpendicular to c": 0.076}, "N": {"c": 0.072, "perpendicular to c": 0.107}}}, "ground_state": {"method": "r²SCAN", "program": "our DFT code", "energy_above_hull_meV_per_atom": 0, "magnetic_order_without_4f_moments": "none"}, "notes_on_the_results": {"notes": ["The zone's boundary is listed only where a wave doubles the cell. The softest mode there has 84% of its kinetic energy on Tm, and moves the atoms mostly perpendicular to c.", "The remaining notes are on the crystal's structure and ground state.", "An estimate puts this formula's other structure higher. It rests on a stored DFT result in VASP's r²SCAN, shifted by a fit to the scale of our DFT code's r²SCAN. Only the shift depends on a structure that a learned potential relaxed."]}, "run_times": {"this_property": ["Our DFT code, r²SCAN single point, 29 runs: from 10 s (7 atoms, 192 k-points) to 29 s (14 atoms, 96 k-points) on 4 vCPUs (AMD EPYC), summing to 11 min.", "Our DFT code, r²SCAN single point, 26 runs (28 atoms, 48 k-points): 14 to 19 s each on 16 vCPUs (AMD EPYC), summing to 7.4 min.", "Our DFT code, r²SCAN DFPT permittivity and Born charges with their ground state (7 atoms, 144 k-points, 192-point k-mesh for the field's response in a reduced basis, 896-point k-mesh for the sum of the electric susceptibility): 1.7 min on 4 vCPUs (AMD EPYC).", "phonopy, phonon spectrum and thermal properties from given force constants (7 atoms): 3 s on 4 vCPUs (AMD EPYC).", "phonopy, phonon density of states from given force constants (7 atoms): 3 s on 4 vCPUs (AMD EPYC).", "phonopy, phonon dispersion from given force constants (7 atoms): 1 s on 4 vCPUs (AMD EPYC).", "Together these used 2.8 vCPU-hours."]}}